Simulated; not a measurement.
{"formula": "PtUSe4", "space_group": "P2/m", "property": "magnetic ground state among collinear orders", "method": {"name": "r²SCAN+rVV10", "program": "dft", "known_error": "On compounds of Ce, Yb and the actinides in our tests, it told rightly whether a magnet has a net moment or is an antiferromagnet in 29 of 41, and gave moments to 30 of 43 that have no magnetic order. Its competing phases and elements may have used any of our builds. Put on one zero, their energies agreed within 0.13 meV per atom in nine of ten, but about one magnetic run in fifty ended in another state."}, "notes": ["The moments are spins alone, and a site's is that within a sphere whose radius is about 0.4 of its atom's shortest bond.", "A label such as Se1 counts that element's sites, in the structure's order.", "The values with spin–orbit coupling rest on a further run, with no atom moved and the spins started along c. All the others leave it out. A small change in an actinide's spin doesn't show that the coupling matters little.", "A partly filled 5f shell has several states in r²SCAN, and a calculation can end in one that is up to 0.1 eV per atom above the lowest, with another gap and another ranking of the magnetic orders.", "The moments on uranium are the spins alone, without the orbital moment, which opposes the spin and is usually as large or larger. The real moments on uranium, and their order, may be quite different, or they may vanish.", "r²SCAN puts the filled 5f levels of uranium too high and the empty ones too low, which can close a gap.", "r²SCAN+rVV10 can give a metal moments that are too large, or that the real one lacks, and can choose the wrong order."], "caution": "Some of these results are doubtful; see the notes after them.", "structure": {"cell": {"a": 6.12, "b": 3.913, "c": 6.164, "beta": 94.31}, "sites": [["Pt", "1a", 0, 0, 0], ["U", "1e", 0.5, 0.5, 0], ["Se", "2m", 0.3096, 0, 0.7252], ["Se", "2n", 0.1407, 0.5, 0.2437]], "relaxed_in": "r²SCAN+rVV10", "starting_structure": "a calculated one from the Alexandria database"}, "values": {"magnetic_order": "antiferromagnetic", "kind_of_order_is_decided_in_this_method": true, "net_moment_μB_per_formula_unit": 0.0, "site_moments_μB": {"U": [1.7, -1.7], "Se1": [0.07, -0.07], "Se2": [0.06, -0.06]}, "with_spin_orbit": {"sizes_of_spin_moments_μB": {"U": 1.51}}, "without_it_on_the_same_k_points": {"sizes_of_spin_moments_μB": {"U": 1.66}}, "list_of_orders": [{"order": "the ground state's order (spins opposed in none of the U–U pairs at 3.91 Å, all at 6.12 Å and none at 6.15 Å)", "energy_meV_per_magnetic_atom": -25}, {"order": "spins opposed in none of the U–U pairs at 3.91 Å, all at 6.12 Å and half at 6.15 Å", "energy_meV_per_magnetic_atom": -24}, {"order": "spins opposed in none of the U–U pairs at 3.91 Å, all at 6.12 Å and all at 6.15 Å", "energy_meV_per_magnetic_atom": -23}, {"order": "spins opposed in none of the U–U pairs at 3.91 Å, none at 6.12 Å and all at 6.15 Å", "energy_meV_per_magnetic_atom": -4.5}, {"order": "parallel spins", "energy_meV_per_magnetic_atom": 0}, {"order": "spins opposed in all of the U–U pairs at 3.91 Å, none at 6.12 Å and none at 6.15 Å", "energy_meV_per_magnetic_atom": 3.5}]}, "ground_state": {"method": "r²SCAN+rVV10", "program": "dft", "energy_above_hull_meV_per_atom": 110}, "notes_on_the_results": {"notes": ["By their coarse meshes of k-points, the list's energies can be several meV off.", "Spins are parallel out to 3.91 Å, and opposed in all of the U–U pairs at 6.12 Å and in none at 6.16 Å. The spins form alternating (100) layers, 6.1 Å apart.", "This is the lowest state found from 14 collinear starts. The list's distances and energies, per U, are from rougher runs with fewer k-points, on the structure relaxed from parallel spins. With the two compared states relaxed and with the full k-points, this state lies 6.0 meV per U below parallel spins. The list leaves out further states, from +37 up."]}}